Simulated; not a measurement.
{"material": "ZrO2 with Nd on 6.25% of the cation sites and compensating vacancies on 1.56% of the O sites, as a (001) film at +2% biaxial strain", "series": ["ZrO2 with 2 X on cation sites and 1 anion vacancy, in a cell of 32 formula units, as a (001) film at +2% strain: the element X changes", "Fluorite oxides with 2 Nd on cation sites and 1 anion vacancy, in a cell of 32 formula units, as a (001) film at +2% strain: the host changes", "ZrO2 with 2 Nd on cation sites and 1 anion vacancy, in a cell of 32 formula units, as a (001) film: the strain changes"], "method": "Plane-wave PAW DFT in our DFT code, with static nuclei, in a neutral periodic cell of 32 formula units, Zr30Nd2O63. Structures were searched with the learned potential PET-MAD, which also proposed the steps, and relaxed on r²SCAN+rVV10's forces at the k-point (¼, ¼, ¼). Values in r²SCAN, PBEsol and LDA are each relaxed again in that functional, on its own lattice, and HSE06's are single points on the r²SCAN+rVV10 structures. Energies, gaps and charges are taken on four k-points that include Γ, after a search for lower electronic states, which also tries spin in the main method, and in the others if the gap is narrow. A gap is between the last filled and the first empty level there, a defect's included. The smooth cutoff is centred at 570 eV, or 510 eV in HSE06. The film is a bulk cell with no surfaces, whose plane is held at this strain from the same composition's stress-free polar phase (positive is tensile). It can stretch and shear out of that plane. The polar phase's long axis is a, its polar and spacer layers alternate along b, and its polar axis is c. Space groups are those of the pure oxides. The starting state was tested for a plateau by relaxing its atoms further, towards 0.001 eV/Å, and then its cell if they moved, and any fall of over 0.5 meV per formula unit was kept. The reversed states and any minimum on a route weren't tested so. The cations are in one fixed quasi-random arrangement. The 4f shell of Nd is held in the core. Coordinations are Hoppe's effective ones, with their weighted bond lengths. The dopants' and vacancies' sites aren't searched again in the reversed state, so it can differ in energy. Uniform reversal is a climbing elastic band on which the rows of anions along c are held in step, as is the ions' net shift along a and b. The atoms are otherwise free. A barrier is its top over the starting state. That top wasn't tested for a second unstable direction, so a lower way may lie beside it. The polarisation is half the charge that a reversal moves along c, by Berry phases. Those phases, and the images' and the reversed state's energies, are at (¼, ¼, ¼). The steepest slope is the field along c at which the band's own path would run downhill throughout. Nothing is relaxed in a field, so it only estimates the intrinsic coercive field. Real films switch by nuclei and moving walls, at lower fields. The free path holds no atoms, and its barrier depends on the cell's size. It was searched with PET-MAD, on which its way between the saddles rests. The other methods have only the saddle that is highest in the main one.", "known_errors": ["The checks against measurements give mean differences, for r²SCAN+rVV10 unless another method is named. Our marks were set beforehand. A value's is in brackets, and changes between compositions or stresses have to be within 50% of their size, with 80% going the right way.", "The polarisation by the tetragonal route, against spontaneous ones inferred from Y-doped HfO2 films: 12% off on 3 values (mark 20%). This met our marks.", "That polarisation, against √3 times the remanent one of (111) HfO2 films with Ce, Y or Zr: 2.1 times as large on 5 values (mark 20%); the changes are 46% off; 2 of 2 go the right way. This missed our marks. A remanent value counts only the part of a film that is polar and switches.", "The steepest slope of a uniform reversal's energy against its polarisation, on the route where it's least, against the coercive fields along c of (111) HfO2 films with Ce, Y or Zr: 7.7 times as large on 5 values (mark 50%). This missed our marks. Films switch by nuclei and moving walls.", "Barriers have no measured values. Other dopants weren't checked, nor the effects of vacancies or strain.", "VASP's r²SCAN+rVV10 differs by 4% on 22 barriers (of 74 meV per formula unit on average).", "In undoped crystals, on 24 barriers (of 106 meV per formula unit on average), the differences from the RPA are 5% for r²SCAN+rVV10, 7% for r²SCAN, 5% for PBEsol, 9% for LDA and 12% for HSE06.", "The free path is searched twice, the second time harder, and the lower sound one is kept. ", "Our DFT code warns that the Berry phases' mesh is coarse, but 2×2×4 k-points changed 15 polarisations by 0.3% at most.", "Another quasi-random arrangement of the dopants changed 48 uniform barriers by 11% on average, and 37 meV per formula unit at most."], "doubts": ["Some of these results are doubtful; see the notes after them."], "starting_state": {"r²SCAN+rVV10": {"a_b_c_A": [5.401, 5.185, 5.062], "angles_deg": [89.7, 90.0, 90.0], "volume_per_cation_site_A3": 35.44, "by_element": {"Nd": {"coordination": 6.5, "bond_A": 2.367, "bader_charge_e": 2.21}, "Zr": {"coordination": 6.4, "bond_A": 2.152, "bader_charge_e": 2.69}, "O": {"coordination": 3.3, "bond_A": 2.159, "bader_charge_e": -1.35}}, "mean_anion_shifts_from_fluorite_A": {"tetragonal_along_a": 0.376, "polar_along_c": 0.247, "antipolar_along_c": 0.251}, "mean_stress_in_the_plane_GPa": 7.4}, "gap_eV": {"r²SCAN+rVV10": 3.71, "HSE06": 4.79}}, "uniform_reversal": {"by the tetragonal structure": {"motion": "The threefold oxygens go back through their fluorite sites, and the same layers end polar.", "barrier_meV_per_formula_unit": {"r²SCAN+rVV10": 36.0, "HSE06": 30.4}, "polarisation_uC_per_cm2": {"r²SCAN+rVV10": 39.2, "r²SCAN": 35.8, "PBEsol": 40.6, "LDA": 44.1}, "steepest_slope_as_a_field_there_and_back_MV_per_cm": {"r²SCAN+rVV10": [19.1, 9.9]}, "reversed_state's_energy_meV_per_formula_unit": {"r²SCAN+rVV10": 25.8, "r²SCAN": 24.7, "PBEsol": 23.1, "LDA": 23.6}, "no_field": "In r²SCAN, PBEsol and LDA the band takes another way, or is too irregular for one.", "r²SCAN+rVV10": {"tetragonal_minimum": "a distorted one, in which only 15% of the Hf and Zr that could have eight bonds keep them", "anions'_mean_travel_against_the_cations_A": 0.469, "effective_charge_of_an_anion_over_that_travel_e": -1.88, "images": {"charge_switched_uC_per_cm2": [0.0, 7.7, 17.9, 23.9, 30.4, 38.1, 39.2, 40.4, 41.4, 44.5, 50.0, 62.5, 64.7, 71.5, 78.5], "energy_meV_per_formula_unit": [0.0, 10.7, 18.2, 14.6, 1.7, 2.7, 13.1, 15.8, 13.0, 19.8, 32.5, 35.9, 35.4, 30.0, 25.8], "largest_force_left_eV_per_A": 0.08}}, "top": {"r²SCAN+rVV10": {"a_b_c_A": [5.401, 5.185, 5.087], "angles_deg": [91.1, 91.9, 90.0], "volume_per_cation_site_A3": 35.59, "by_element": {"Nd": {"coordination": 6.6, "bond_A": 2.349, "bader_charge_e": 2.21}, "Zr": {"coordination": 6.0, "bond_A": 2.136, "bader_charge_e": 2.69}, "O": {"coordination": 3.1, "bond_A": 2.145, "bader_charge_e": -1.35}}, "mean_anion_shifts_from_fluorite_A": {"tetragonal_along_a": 0.352, "polar_along_c": -0.125, "antipolar_along_c": -0.143}, "mean_stress_in_the_plane_GPa": 5.9}, "gap_eV": {"r²SCAN+rVV10": 3.84, "HSE06": 4.93}}}, "with the layers changing roles": {"motion": "The spacer layers turn polar as the polar ones turn into spacers. Halfway is the Pbcn structure, or the tetragonal one where the antipolar shift vanishes.", "no_band_to_a_reversed_state": "In r²SCAN+rVV10 the reversed state relaxed to a structure nearer to the monoclinic phase. It ended 0.13 Å rms from the pure monoclinic phase, with 0 atoms over 0.7 Å from its sites, and 16% of the way to the tetragonal phase."}, "across the cation planes": {"motion": "The threefold oxygens go on through a plane of cations, by the Pbcm structure. That moves charge the opposite way to the other two routes.", "barrier_meV_per_formula_unit": {"r²SCAN+rVV10": 135.1, "r²SCAN": 152.8, "PBEsol": 136.8, "LDA": 125.8, "HSE06": 173.4}, "polarisation_uC_per_cm2": {"r²SCAN+rVV10": 69.1, "r²SCAN": 71.8, "PBEsol": 68.9, "LDA": 67.0}, "steepest_slope_as_a_field_there_and_back_MV_per_cm": {"r²SCAN+rVV10": [14.0, 13.5], "r²SCAN": [14.9, 14.6], "PBEsol": [14.2, 14.1], "LDA": [14.1, 13.6]}, "reversed_state's_energy_meV_per_formula_unit": {"r²SCAN+rVV10": 5.2, "r²SCAN": 5.5, "PBEsol": 4.6, "LDA": 4.2}, "r²SCAN+rVV10": {"anions'_mean_travel_against_the_cations_A": 0.749, "effective_charge_of_an_anion_over_that_travel_e": -2.07, "images": {"charge_switched_uC_per_cm2": [0.0, 8.6, 19.6, 33.4, 50.6, 69.4, 88.2, 105.3, 119.2, 130.0, 138.2], "energy_meV_per_formula_unit": [0.0, 8.1, 38.3, 78.7, 118.1, 135.0, 118.5, 79.3, 38.1, 12.3, 5.2], "largest_force_left_eV_per_A": 0.08}}, "top": {"r²SCAN+rVV10": {"a_b_c_A": [5.401, 5.185, 4.91], "angles_deg": [90.6, 90.0, 90.0], "volume_per_cation_site_A3": 34.37, "by_element": {"Nd": {"coordination": 6.7, "bond_A": 2.394, "bader_charge_e": 2.2}, "Zr": {"coordination": 6.3, "bond_A": 2.156, "bader_charge_e": 2.67}, "O": {"coordination": 3.1, "bond_A": 2.153, "bader_charge_e": -1.34}}, "mean_anion_shifts_from_fluorite_A": {"tetragonal_along_a": 0.355, "polar_along_c": 0.606, "antipolar_along_c": 0.605}, "mean_stress_in_the_plane_GPa": 8.8}, "gap_eV": {"r²SCAN+rVV10": 3.46, "HSE06": 4.55}}}}, "easiest_uniform_route": {"r²SCAN+rVV10": "by the tetragonal structure", "HSE06": "by the tetragonal structure"}, "lowest_free_path_found": {"search": "PET-MAD relaxed 8 paths, towards 2 reversed states. The one that was kept, by its r²SCAN+rVV10 top, began as the route by the tetragonal structure, taken as a moving front. It has 2 high summits in PET-MAD, of which r²SCAN+rVV10 refined 1.", "barrier_meV_per_formula_unit": null}, "changes": {"from": "ZrO2 with Nd on 6.25% of the cation sites and compensating vacancies on 1.56% of the O sites, as a (001) film at 0% biaxial strain", "the barrier to uniform reversal by the tetragonal structure, in meV per formula unit": {"r²SCAN+rVV10": -3.4, "LDA": 6.0, "HSE06": -7.0, "methods_agree_on_the_sign": "no among these, but there is no value in r²SCAN and PBEsol"}, "the barrier to uniform reversal across the cation planes, in meV per formula unit": {"r²SCAN+rVV10": 7.5, "r²SCAN": 13.6, "PBEsol": 6.2, "LDA": -2.7, "HSE06": 15.7, "methods_agree_on_the_sign": "no"}, "the polarisation that reverses by the tetragonal structure, in μC/cm²": {"r²SCAN+rVV10": -7.4, "r²SCAN": -8.9, "PBEsol": -6.8, "LDA": -4.1, "methods_agree_on_the_sign": "yes"}, "the polarisation that reverses across the cation planes, in μC/cm²": {"r²SCAN+rVV10": 3.3, "r²SCAN": 4.3, "PBEsol": 2.7, "LDA": 0.9, "methods_agree_on_the_sign": "yes"}}, "r²SCAN+rVV10_structure_at_the_top_by_the_tetragonal_structure": {"cell_A": [[10.802, 0.0, 0.0], [0.0, 10.37, 0.0], [-0.34, -0.195, 10.167]], "fractional_positions": {"Nd": "0.9849 0.0059 0.0236; 0.2549 0.5004 0.2785", "Zr": "0.9907 0.0061 0.5290; 0.0188 0.2426 0.2778; 0.0061 0.2628 0.7663; 0.9883 0.5120 0.0270; 0.9895 0.5062 0.5220; 0.0155 0.7478 0.2742; 0.0110 0.7463 0.7710; 0.2548 0.9982 0.2797; 0.2576 0.9916 0.7676; 0.2255 0.2352 0.0111; 0.2422 0.2374 0.5338; 0.2613 0.5052 0.7794; 0.2353 0.7484 0.0281; 0.2435 0.7373 0.5298; 0.4810 0.0151 0.0294; 0.4915 0.0098 0.5266; 0.5186 0.2455 0.2814; 0.5025 0.2618 0.7728; 0.5088 0.5168 0.0167; 0.4982 0.5131 0.5258; 0.5138 0.7488 0.2720; 0.5095 0.7618 0.7683; 0.7621 0.0063 0.2794; 0.7572 0.9951 0.7627; 0.7305 0.2417 0.0281; 0.7429 0.2403 0.5324; 0.7605 0.4971 0.2694; 0.7571 0.5029 0.7735; 0.7364 0.7496 0.0241; 0.7437 0.7399 0.5180", "O": "0.1472 0.1240 0.1566; 0.1038 0.1034 0.4008; 0.1456 0.1140 0.6521; 0.0938 0.1419 0.8976; 0.0956 0.3657 0.1246; 0.1703 0.3362 0.3814; 0.0846 0.3586 0.6169; 0.1641 0.3690 0.8716; 0.1385 0.6227 0.1413; 0.1042 0.6171 0.4047; 0.1488 0.6128 0.6519; 0.0981 0.6230 0.8993; 0.0948 0.8570 0.1374; 0.1812 0.8497 0.3766; 0.0897 0.8592 0.6241; 0.1630 0.8641 0.8779; 0.3898 0.1658 0.1457; 0.3540 0.1290 0.4062; 0.3959 0.1283 0.6573; 0.3337 0.1173 0.9036; 0.4298 0.3887 0.3767; 0.3424 0.3798 0.6403; 0.4052 0.3826 0.9042; 0.4023 0.6210 0.1477; 0.3671 0.6450 0.4109; 0.3999 0.6263 0.6578; 0.3494 0.6340 0.9039; 0.3300 0.9030 0.1201; 0.4285 0.9006 0.3652; 0.3442 0.8817 0.6256; 0.4175 0.8944 0.8722; 0.6371 0.1131 0.1535; 0.6091 0.1132 0.4055; 0.6418 0.1236 0.6554; 0.5774 0.1398 0.9100; 0.5766 0.3683 0.1351; 0.6818 0.3509 0.3741; 0.5902 0.3672 0.6302; 0.6576 0.3771 0.8835; 0.6511 0.6202 0.1464; 0.6071 0.6130 0.3960; 0.6496 0.6209 0.6456; 0.6001 0.6294 0.8930; 0.5701 0.8541 0.1130; 0.6752 0.8511 0.3628; 0.5900 0.8652 0.6211; 0.6649 0.8666 0.8711; 0.8797 0.1536 0.1581; 0.8574 0.1342 0.4077; 0.8954 0.1351 0.6527; 0.8256 0.1350 0.8953; 0.8276 0.4037 0.1077; 0.9278 0.3987 0.3597; 0.8386 0.3922 0.6213; 0.9165 0.4003 0.8668; 0.8970 0.6424 0.1455; 0.8537 0.6309 0.3950; 0.8974 0.6382 0.6420; 0.8466 0.6353 0.8962; 0.8197 0.8954 0.1239; 0.9277 0.8978 0.3642; 0.8309 0.8993 0.6009; 0.9084 0.8868 0.8474"}}, "notes_on_the_results": {"doubts": ["In r²SCAN the band by the tetragonal structure settled on another way than in r²SCAN+rVV10, so its top (30.3 meV per formula unit) isn't counted as this route's barrier.", "In PBEsol the band by the tetragonal structure settled on another way than in r²SCAN+rVV10, so its top (31.6 meV per formula unit) isn't counted as this route's barrier.", "In r²SCAN+rVV10 the band by the tetragonal structure turns sharply at its highest image, which thus wasn't climbing when the band ended. So that barrier is only that image's height, and may be no saddle's.", "The structure found as the free path's top lies no higher than an end of its path in r²SCAN+rVV10 (-26.3 meV per formula unit) and HSE06 (-58.5 meV per formula unit), so no barrier is given.", "r²SCAN+rVV10 found no saddle near the free path's top, which was only relaxed across PET-MAD's path, and wasn't relaxed in other functionals.", "The free path's top lies at 1.34 eV a cell in PET-MAD and -0.83 in r²SCAN+rVV10, where an atom has moved 1.27 Å from the path. So the search is a poor guide here, and it wasn't tested that this saddle still joins the two states."]}, "run_times": ["tighter r²SCAN+rVV10 relaxations of the phases in our DFT code, 6 runs (95 atoms): 53 to 113 s each on 8 vCPUs (AMD EPYC 9755, Intel Xeon).", "one route's r²SCAN+rVV10 relaxations and elastic bands in our DFT code, with starts and steps from PET-MAD, 4 runs (95 atoms): 452 to 2,189 s each on 8 vCPUs (AMD EPYC 9755).", "a search for paths with PET-MAD, and its r²SCAN+rVV10 saddles in our DFT code, 2 runs (95 atoms): 1,119 to 1,330 s each on 16 vCPUs (Intel Xeon 6975P-C).", "r²SCAN+rVV10 single points in our DFT code, with a search for lower electronic states and Bader charges (95 atoms): 1,764 s on 8 vCPUs (AMD EPYC 9755).", "the phases, bands and saddle relaxed again in r²SCAN, in our DFT code, with steps from PET-MAD (95 atoms): 2,634 s on 8 vCPUs (AMD EPYC 9755).", "tighter r²SCAN relaxations of the phases in our DFT code (95 atoms): 300 s on 8 vCPUs (AMD EPYC 9755).", "r²SCAN single points in our DFT code, with a search for lower electronic states (95 atoms): 677 s on 8 vCPUs (AMD EPYC 9755).", "the phases, bands and saddle relaxed again in PBEsol, in our DFT code, with steps from PET-MAD (95 atoms): 3,482 s on 8 vCPUs (AMD EPYC 9755).", "tighter PBEsol relaxations of the phases in our DFT code (95 atoms): 285 s on 8 vCPUs (AMD EPYC 9755).", "PBEsol single points in our DFT code, with a search for lower electronic states (95 atoms): 532 s on 8 vCPUs (AMD EPYC 9755).", "the phases, bands and saddle relaxed again in LDA, in our DFT code, with steps from PET-MAD (95 atoms): 1,269 s on 8 vCPUs (AMD EPYC 9755).", "tighter LDA relaxations of the phases in our DFT code (95 atoms): 143 s on 8 vCPUs (AMD EPYC 9755).", "LDA single points in our DFT code, with a search for lower electronic states (95 atoms): 299 s on 8 vCPUs (AMD EPYC 9755).", "HSE06 single points in our DFT code, with a search for lower electronic states (95 atoms): 59 s on one H100.", "r²SCAN+rVV10 single points in our DFT code, with a search for lower electronic states and Berry phases (95 atoms): 1,605 s on 8 vCPUs (AMD EPYC 9755).", "r²SCAN single points in our DFT code, with a search for lower electronic states and Berry phases (95 atoms): 2,288 s on 8 vCPUs (AMD EPYC 9755).", "PBEsol single points in our DFT code, with a search for lower electronic states and Berry phases (95 atoms): 1,557 s on 8 vCPUs (AMD EPYC 9755).", "LDA single points in our DFT code, with a search for lower electronic states and Berry phases (95 atoms): 969 s on 8 vCPUs (AMD EPYC 9755)."]}